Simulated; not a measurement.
{"formula": "Cu3In3O8", "space_group": "P2_1/c", "property": "Bader charges", "method": {"name": "r²SCAN, with Bader's analysis of the density", "program": "our DFT code", "known_error": "In our tests on over 100 crystals, our DFT code's and VASP's mean charges of an element differed by 0.01 e in the median, and by about 0.3 e at most, in perchlorates, where our DFT code's match a calculation with all the electrons."}, "notes": ["Sites are numbered by element in the order of the structure's list, and are given only where an element's atoms differ by 0.05 e or more.", "A Bader charge is not an oxidation state: in a salt it's usually smaller, and in an alloy it also counts how the atoms share the space.", "Our own script averages the atoms' charges, and gives any maximum of the density on a bond between two like atoms of a non-metal or metalloid to those atoms.", "The remaining notes are on the crystal's structure and ground state.", "r²SCAN can choose the wrong magnetic order, or give one to a crystal that really has none."], "caution": "The crystal's structure or ground state is in some doubt; see the notes after the results.", "structure": {"cell": {"a": 6.11, "b": 10.066, "c": 5.894, "beta": 110.75}, "sites": [["Cu", "2a", 0, 0, 0], ["Cu", "4e", 0.0242, 0.1922, 0.4954], ["In", "2d", 0.5, 0, 0.5], ["In", "4e", 0.4496, 0.6671, 0.477], ["O", "4e", 0.0197, 0.6511, 0.3353], ["O", "4e", 0.2975, 0.6561, 0.0792], ["O", "4e", 0.3227, 0.0128, 0.1031], ["O", "4e", 0.3522, 0.1724, 0.6242]], "relaxed_in": "r²SCAN", "starting_structure": "a calculated one from the Materials Project"}, "values": {"mean_charges_e": {"Cu": 1.18, "In": 1.97, "O": -1.18}, "charges_of_unlike_sites_e": {"Cu1": 1.23, "Cu2": 1.16, "O1": -1.07, "O2": -1.24, "O3": -1.18, "O4": -1.24}, "mean_basin_volumes_Å3": {"Cu": 11.7, "In": 11.7, "O": 12.4}}, "ground_state": {"method": "r²SCAN", "program": "our DFT code", "energy_above_hull_meV_per_atom": 32, "magnetic_order": "antiferromagnetic"}, "notes_on_the_results": {"notes": ["The remaining notes are on the crystal's structure and ground state.", "Without a U, the gap in r²SCAN of a compound with moments on an open d shell can be several times too narrow."]}, "run_times": {"this_property": ["Our DFT code, r²SCAN single point with Bader charges (56 atoms, 72 k-points, spin-polarised): 3.6 min on 16 vCPUs (AMD EPYC)."]}}